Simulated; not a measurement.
{"formula": "SrCl2", "space_group": "Fm-3m", "property": "the optical frequencies, with the atoms that move in each", "method": {"name": "lattice dynamics at Γ, starting from the crystal as relaxed in PBE0", "program": "our DFT code", "run_in": "PBE0", "as_run": ["Our DFT code calculated the vibrations at Γ by perturbation theory in PBE0, for the relaxed crystal."], "in_general": "The harmonic frequencies at the zone centre of the primitive cell are calculated in the ground state's own method and magnetic order, for a metal or an insulator. They leave out the longitudinal shift, anharmonicity and the rest of the zone, so they can't show that a crystal is stable. Against 15 or more crystals' measurements, r²SCAN's and HSE06's highest frequency was typically 2 or 3% off, more if soft. Our DFT code gives the force constants, or VASP the forces on displaced atoms, from which our own scripts take them. The scripts impose the crystal's symmetry and the acoustic sum rule, and find the modes."}, "notes": ["Our DFT code calculated the vibrations at Γ by perturbation theory in PBE0, for the relaxed crystal."], "structure": {"cell": {"a": 7.003}, "sites": [["Sr", "4a", 0, 0, 0], ["Cl", "8c", 0.25, 0.25, 0.25]], "relaxed_in": "PBE0", "starting_structure": "a measured one from the Crystallography Open Database"}, "values": {"lowest_optical_vibration_at_Γ_in_cm⁻¹": 133, "highest_vibration_at_Γ_without_the_longitudinal_shift_in_cm⁻¹": 177}, "notes_on_the_results": {"notes": ["Optical vibrations at Γ in cm⁻¹, each with the element that has the largest share of its kinetic energy: 133 (×3, 55% Cl), 177 (×3, 100% Cl). In a polar crystal these are the transverse frequencies.", "Each element's frequency in cm⁻¹, if one of its atoms moved in every primitive cell, all in step, with the other atoms held, as a root mean square over sites and directions: Sr 89 and Cl 143. The root mean square of all the frequencies at Γ, with the three acoustic ones as zero, is 128 cm⁻¹."]}, "run_times": {"this_calculation": ["Our DFT code, PBE0 DFPT Γ-point phonons with their ground state (3 atoms, 5×5×5 k-mesh): 1.7 min on 16 vCPUs (Intel Xeon)."]}}